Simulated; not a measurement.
{"material": "amorphous SiO₂/largely crystalline HfO₂ with an oxide layer of 50% Po and 50% Ta", "family": "dipole layers between amorphous silica and largely crystalline hafnia", "design": {"dopant": "Po", "codopant": "Ta", "share": 50}, "added_cations_1e14_per_cm2": {"Po": 3.63, "Ta": 3.63}, "method": "Learned potentials made this structure. NEP89 quenched the two films, and PET-MAD relaxed them, and then, with every mass set to 25 u, melted the middle of the stack at 5000 K, held it at 3200 K for 4.5 ps, cooled it to 1400 K in 9 ps and then to 100 K, and relaxed it. r²SCAN at 500 eV (PAW, Γ point, dipole correction) then relaxed it for up to 12 steps, towards 0.12 eV/Å. Atoms tagged 0 stayed where the potentials put them, and those tagged 2 moved as one body. The undoped stacks' and crystalline oxides' values were calculated beforehand in the DFT code, with the same PAW files. A threshold shift is the vacuum step of a blank, which is the same stack with a layer of HfO₂, less this stack's.", "check_against_measurements": "This method missed its check: for six elements, differences between mean shifts were 0.32 V off, where 0.25 was allowed and predicting no change gives 0.44. That supports a large change's direction, and not its size. The other quantities are unchecked. No measured shift was compared for Po.", "limits": "There is no silicon channel, gate metal or fixed charge, and the layer was put at the interface by hand. The potentials have no explicit long-range electrostatics. PET-MAD's energies favour large dipoles more than r²SCAN's do, so it probably exaggerates differences between layers. The slab's free faces can set its gap. The melt's height is fixed by an assumed volume for each oxide, which the added thickness mostly repeats.", "note": "This is one small glass. Its step scatters from glass to glass by 0.6 to 1.2 V, depending on the layer, so only the mean of many is a prediction. A state's shares are as the DFT code divides it among the atoms, and another division would give other shares.", "zero_of_the_shifts": "The blank only adds HfO₂ to HfO₂, which should shift nothing, yet its vacuum step lies 0.26 ± 0.05 V from that of the stack with no layer, for an unknown cause. So the zero of these shifts is unsure by about that much, and those from the blank were mostly more negative than the measured ones.", "threshold_shift_of_all_cells_V": {"mean": -0.796, "standard_error": 0.076, "cells": 125, "mean_from_the_stack_with_no_layer": -0.512}, "r2SCAN": {"vacuum_step_hafnia_less_silica_eV": -0.477, "slab_gap_eV": 2.586, "highest_filled_state_shares": {"O": 0.93, "Si": 0.01, "Hf": 0.02, "Ta": 0.01, "Po": 0.03}, "lowest_empty_state_shares": {"O": 0.45, "Si": 0.04, "Hf": 0.0, "Ta": 0.01, "Po": 0.51}, "threshold_shift_V": -0.297, "largest_force_left_eV_per_angstrom": 0.06, "dopants": {"Po": {"effective_coordination_number": 4.04, "oxygen_bond_angstrom": 2.108, "share_of_its_oxygens_on_Si": 0.53, "share_of_its_oxygens_on_Hf": 0.35}, "Ta": {"effective_coordination_number": 4.85, "oxygen_bond_angstrom": 1.931, "share_of_its_oxygens_on_Si": 0.24, "share_of_its_oxygens_on_Hf": 0.67}}, "Si_O_Si_bridges": 40, "oxygens_on_one_Si": 16, "O_O_bonds": 0}, "structure_from_the_learned_potentials": {"cell_angstrom": [10.5, 10.5, 30.0], "elements": "O O O O O O Si O O O O Si O Si O O O O O O Si Si O O O Si O O Si Si O O Si O O O Si Si O O O Si O Si O Si O O O O O Si Si Si O O Si Si O Si O Si O Si O O O Si O O O Si O O O Hf O O O Hf Hf Hf O O O Hf Hf O O O O O O O O O O O Hf O O Hf O Hf O Hf O O Hf Hf O O Hf O O Hf Hf Hf O O O O O Hf Hf Hf O O O O O O Hf O O O Hf Hf O O Hf Hf O O Ta O O Po Po O O O O O Po O O Po O O Ta O O O Ta O O Ta O O", "tags": "10001101011011010100010001101011110100110100101110011000110110110010001012112222121121221212222111111221211221212112211222212111121221121112221211111111111111111111111111", "positions_angstrom": [[0.475, 4.212, 12.946], [0.661, 9.747, 8.331], [6.392, 0.08, 6.066], [7.056, 6.276, 7.956], [8.867, 1.247, 12.083], [6.694, 4.364, 9.916], [3.548, 4.322, 8.578], [9.738, 1.126, 14.538], [1.014, 5.761, 5.708], [0.151, 10.414, 10.7], [7.0, 8.019, 10.788], [2.032, 4.522, 6.007], [1.436, 7.822, 13.026], [6.001, 8.876, 9.863], [0.21, 8.219, 6.213], [8.798, 1.752, 9.521], [8.786, 9.761, 7.056], [2.869, 5.629, 9.506], [6.623, 9.384, 8.481], [3.448, 2.837, 9.226], [7.683, 5.137, 8.887], [6.417, 5.95, 13.98], [4.848, 4.446, 7.609], [6.923, 8.059, 6.131], [3.56, 4.6, 5.356], [1.239, 6.181, 9.42], [5.483, 6.957, 16.314], [0.083, 6.417, 8.12], [0.197, 9.104, 9.715], [8.781, 2.547, 8.081], [9.215, 8.52, 9.588], [4.855, 5.53, 14.325], [2.678, 8.418, 13.938], [6.529, 7.532, 13.653], [0.452, 0.403, 5.953], [8.781, 3.954, 11.482], [10.4, 6.648, 6.51], [6.131, 1.59, 6.634], [0.491, 5.193, 10.461], [9.41, 7.802, 12.025], [1.228, 3.154, 5.558], [10.412, 4.039, 11.474], [7.602, 1.926, 7.193], [0.953, 1.858, 6.519], [1.26, 7.816, 9.991], [5.069, 4.354, 6.002], [8.522, 6.064, 9.987], [4.531, 8.133, 9.62], [6.31, 2.734, 11.833], [2.431, 1.623, 7.129], [10.278, 2.245, 7.574], [9.795, 1.352, 10.777], [8.417, 1.044, 13.625], [3.51, 1.493, 8.321], [5.62, 2.829, 5.682], [5.017, 1.381, 7.787], [8.543, 7.519, 10.672], [7.163, 4.045, 11.477], [8.871, 6.285, 6.023], [4.171, 6.279, 15.634], [3.59, 5.346, 16.82], [7.275, 6.494, 6.365], [6.798, 5.179, 12.601], [10.328, 7.772, 13.396], [2.263, 4.556, 7.619], [8.531, 4.134, 7.949], [5.422, 10.039, 10.91], [10.399, 9.663, 6.886], [6.222, 5.468, 5.61], [3.064, 0.186, 9.13], [9.83, 6.407, 14.075], [7.186, 9.444, 6.946], [4.933, 7.332, 18.753], [3.994, 10.239, 24.632], [6.117, 1.788, 18.873], [5.569, 7.946, 20.55], [9.23, 2.592, 22.631], [7.49, 7.799, 24.587], [7.496, 10.242, 24.635], [5.741, 3.84, 24.215], [5.945, 2.93, 20.504], [7.493, 1.182, 23.11], [0.458, 3.886, 19.982], [7.459, 7.091, 20.908], [3.992, 2.546, 24.582], [0.744, 0.241, 15.449], [3.996, 6.426, 23.109], [9.243, 0.062, 22.821], [3.862, 9.108, 20.81], [3.99, 4.99, 24.64], [6.15, 9.597, 19.532], [2.236, 2.586, 22.63], [0.496, 4.986, 24.644], [9.238, 7.84, 22.629], [5.745, 0.063, 22.818], [5.592, 9.39, 15.393], [0.13, 9.872, 17.2], [2.095, 4.422, 14.936], [2.375, 2.797, 20.327], [10.033, 7.398, 18.678], [0.401, 6.599, 20.995], [5.746, 9.091, 24.207], [5.739, 2.59, 22.627], [4.007, 5.429, 18.991], [7.491, 4.991, 24.644], [9.276, 2.8, 20.522], [2.064, 9.268, 19.037], [0.486, 2.544, 24.585], [9.24, 3.841, 24.219], [2.139, 7.832, 20.48], [5.745, 5.31, 22.825], [2.989, 3.585, 18.464], [7.493, 6.43, 23.115], [3.995, 1.471, 20.879], [4.177, 4.009, 20.518], [2.247, 9.088, 24.207], [0.497, 6.424, 23.112], [0.33, 5.41, 18.504], [0.844, 4.12, 17.143], [2.252, 7.835, 22.623], [7.486, 2.548, 24.587], [4.0, 7.797, 24.58], [9.244, 5.314, 22.832], [0.389, 10.499, 19.428], [3.993, 1.177, 23.107], [9.32, 7.896, 20.553], [7.511, 1.362, 20.99], [3.98, 6.573, 20.961], [8.77, 5.001, 17.848], [0.501, 7.794, 24.579], [3.997, 8.65, 12.945], [2.245, 5.308, 22.822], [9.244, 9.093, 24.212], [8.891, 9.668, 19.68], [0.344, 6.473, 16.507], [0.494, 10.235, 24.638], [5.789, 8.771, 17.356], [3.696, 10.488, 19.355], [0.428, 1.426, 20.994], [2.241, 0.06, 22.818], [0.492, 1.176, 23.112], [2.242, 3.84, 24.215], [2.234, 9.837, 14.532], [5.746, 7.839, 22.623], [7.141, 5.617, 17.241], [7.48, 7.383, 17.75], [0.367, 2.567, 10.892], [9.565, 8.082, 16.712], [0.084, 4.697, 14.975], [7.389, 2.15, 14.295], [7.41, 10.127, 17.324], [0.504, 9.138, 20.908], [3.11, 7.382, 15.101], [10.155, 8.916, 14.557], [5.436, 2.539, 13.783], [4.339, 10.04, 17.602], [5.903, 4.766, 18.35], [3.424, 9.446, 10.753], [4.979, 0.642, 13.397], [7.644, 3.93, 20.524], [7.51, 0.473, 18.982], [1.704, 1.792, 16.136], [2.134, 6.274, 19.058], [2.074, 1.25, 19.092], [5.867, 9.365, 13.656], [4.295, 2.77, 15.782], [7.299, 5.402, 15.28], [2.701, 3.386, 16.505], [7.591, 10.134, 13.574], [9.207, 1.546, 18.91]]}, "structure_after_r2SCAN": {"cell_angstrom": [10.5, 10.5, 30.0], "elements": "O O O O O O Si O O O O Si O Si O O O O O O Si Si O O O Si O O Si Si O O Si O O O Si Si O O O Si O Si O Si O O O O O Si Si Si O O Si Si O Si O Si O Si O O O Si O O O Si O O O Hf O O O Hf Hf Hf O O O Hf Hf O O O O O O O O O O O Hf O O Hf O Hf O Hf O O Hf Hf O O Hf O O Hf Hf Hf O O O O O Hf Hf Hf O O O O O O Hf O O O Hf Hf O O Hf Hf O O Ta O O Po Po O O O O O Po O O Po O O Ta O O O Ta O O Ta O O", "tags": "10001101011011010100010001101011110100110100101110011000110110110010001012112222121121221212222111111221211221212112211222212111121221121112221211111111111111111111111111", "positions_angstrom": [[0.376, 3.903, 12.821], [0.661, 9.747, 8.331], [6.392, 0.08, 6.066], [7.056, 6.276, 7.956], [8.86, 1.154, 12.021], [6.642, 4.337, 9.837], [3.548, 4.322, 8.578], [9.639, 0.868, 14.473], [1.014, 5.761, 5.708], [0.127, 10.306, 10.696], [6.957, 7.951, 10.718], [2.032, 4.522, 6.007], [1.388, 7.612, 12.852], [5.952, 8.816, 9.809], [0.21, 8.219, 6.213], [8.762, 1.638, 9.456], [8.786, 9.761, 7.056], [2.882, 5.617, 9.506], [6.623, 9.384, 8.481], [3.448, 2.837, 9.226], [7.683, 5.137, 8.887], [6.366, 5.71, 13.857], [4.848, 4.446, 7.609], [6.923, 8.059, 6.131], [3.56, 4.6, 5.356], [1.239, 6.131, 9.399], [5.392, 6.668, 16.096], [0.083, 6.417, 8.12], [0.175, 9.033, 9.679], [8.781, 2.547, 8.081], [9.19, 8.464, 9.502], [4.807, 5.221, 14.148], [2.63, 8.168, 13.776], [6.447, 7.289, 13.504], [0.452, 0.403, 5.953], [8.752, 3.791, 11.242], [10.4, 6.648, 6.51], [6.131, 1.59, 6.634], [0.494, 5.1, 10.396], [9.369, 7.769, 11.936], [1.228, 3.154, 5.558], [10.383, 3.886, 11.327], [7.602, 1.926, 7.193], [0.953, 1.858, 6.519], [1.254, 7.767, 9.954], [5.069, 4.354, 6.002], [8.531, 6.019, 9.978], [4.481, 8.094, 9.529], [6.29, 2.528, 11.666], [2.431, 1.623, 7.129], [10.278, 2.245, 7.574], [9.768, 1.245, 10.703], [8.343, 0.845, 13.526], [3.51, 1.493, 8.321], [5.62, 2.829, 5.682], [5.017, 1.381, 7.787], [8.508, 7.488, 10.605], [7.129, 3.848, 11.347], [8.871, 6.285, 6.023], [4.082, 5.97, 15.436], [3.496, 5.043, 16.617], [7.275, 6.494, 6.365], [6.813, 4.934, 12.515], [10.296, 7.549, 13.274], [2.263, 4.556, 7.619], [8.531, 4.134, 7.949], [5.374, 9.947, 10.876], [10.399, 9.663, 6.886], [6.222, 5.468, 5.61], [3.064, 0.186, 9.13], [9.804, 6.123, 13.795], [7.186, 9.444, 6.946], [4.829, 6.962, 18.532], [3.802, 9.855, 24.405], [5.9, 1.409, 18.65], [5.402, 7.602, 20.338], [9.038, 2.208, 22.403], [7.298, 7.415, 24.359], [7.304, 9.857, 24.408], [5.549, 3.456, 23.987], [5.741, 2.545, 20.302], [7.301, 0.797, 22.882], [0.292, 3.531, 19.77], [7.281, 6.736, 20.673], [3.8, 2.162, 24.354], [0.65, -0.079, 15.323], [3.804, 6.042, 22.881], [9.051, -0.322, 22.594], [3.687, 8.75, 20.587], [3.799, 4.605, 24.413], [5.978, 9.25, 19.305], [2.044, 2.202, 22.402], [0.304, 4.602, 24.417], [9.046, 7.456, 22.402], [5.553, -0.321, 22.59], [5.507, 9.135, 15.201], [-0.006, 9.587, 17.058], [1.971, 4.163, 14.756], [2.198, 2.437, 20.126], [9.927, 7.088, 18.483], [0.211, 6.228, 20.748], [5.554, 8.707, 23.98], [5.547, 2.205, 22.399], [3.869, 5.086, 18.801], [7.299, 4.607, 24.417], [9.094, 2.461, 20.312], [1.895, 8.916, 18.833], [0.294, 2.16, 24.358], [9.048, 3.457, 23.992], [1.963, 7.482, 20.264], [5.553, 4.926, 22.597], [2.864, 3.233, 18.244], [7.301, 6.045, 22.887], [3.828, 1.108, 20.653], [3.996, 3.65, 20.32], [2.055, 8.704, 23.98], [0.305, 6.039, 22.885], [0.2, 5.077, 18.325], [0.725, 3.814, 16.938], [2.06, 7.451, 22.395], [7.294, 2.164, 24.36], [3.808, 7.413, 24.353], [9.052, 4.93, 22.605], [0.225, 10.148, 19.23], [3.801, 0.793, 22.88], [9.138, 7.555, 20.348], [7.327, 0.98, 20.752], [3.815, 6.215, 20.721], [8.635, 4.664, 17.715], [0.31, 7.41, 24.352], [3.929, 8.418, 12.762], [2.053, 4.924, 22.595], [9.052, 8.708, 23.985], [8.721, 9.315, 19.445], [0.13, 6.164, 16.302], [0.302, 9.851, 24.41], [5.654, 8.455, 17.171], [3.53, 10.13, 19.137], [0.233, 1.077, 20.767], [2.049, -0.324, 22.591], [0.3, 0.792, 22.884], [2.05, 3.456, 23.987], [2.187, 9.57, 14.402], [5.554, 7.454, 22.395], [7.024, 5.294, 17.097], [7.396, 7.069, 17.574], [0.367, 2.439, 10.707], [9.4, 7.8, 16.603], [-0.026, 4.447, 14.817], [7.283, 1.923, 14.195], [7.283, 9.786, 17.112], [0.324, 8.778, 20.7], [3.03, 7.074, 14.892], [10.108, 8.641, 14.466], [5.355, 2.296, 13.615], [4.144, 9.637, 17.375], [5.766, 4.42, 18.153], [3.395, 9.381, 10.684], [4.865, 0.412, 13.25], [7.441, 3.549, 20.327], [7.35, 0.156, 18.769], [1.635, 1.49, 15.945], [1.997, 5.931, 18.825], [1.91, 0.902, 18.886], [5.806, 9.138, 13.477], [4.208, 2.509, 15.526], [7.261, 5.144, 15.139], [2.597, 3.092, 16.298], [7.522, 9.938, 13.383], [9.013, 1.232, 18.681]]}, "run_times": ["melt and quench of 2 cells with the learned potential PET-MAD, 64 runs (170 atoms): 2,126 to 9,686 s each on 4 vCPUs (AMD EPYC, Intel Xeon).", "r²SCAN relaxation, 126 runs (170 atoms): 477 to 2,727 s each on 16 vCPUs (AMD EPYC, Intel Xeon).", "HSE06 single point, 4 runs (170 atoms): 732 to 1,342 s each on 16 vCPUs (AMD EPYC, Intel Xeon)."]}